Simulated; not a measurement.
{"formula": "Ti2InC", "space_group": "P6_3/mmc", "property": "Seebeck coefficient against doping and temperature", "of": {"carriers": "electrons"}, "method": {"name": "Boltzmann equation at a constant relaxation time, on HSE06's bands with spin–orbit coupling, as our own script fitted them to its levels and r²SCAN's", "program": "The DFT code and BoltzTraP2 26.3.1", "known_error": "In our tests on five undoped semimetals at 300 K, it had the wrong sign in two, and missed the measured coefficients by 8 to 79 μV/K, while it gave another, Fe₂VAl, a false gap of about 1 eV. In later tests with the DFT code on ScAs and WSi₂, whose bands overlap by over 1 eV, it had the right signs, and missed their small coefficients by up to 7 μV/K. Our only test on a doped crystal whose bands overlap by over 0.1 eV in r²SCAN was Cu₃SbSe₄, which is really a semiconductor, and there it missed measured coefficients by up to 370 μV/K. Our checks add no k-points between the lines that a note describes, so a value can occasionally be off by several times what they show, above all where many bands cross near an edge, as in a supercell."}, "notes": ["Each mass is that of one parabolic band with as many electrons and the same conductivity or Seebeck coefficient. Those are of the electrons alone, and count the undoped crystal's own among them. The Seebeck mass is null where no such band was found.", "The values without an axis are for grains of all orientations side by side.", "While one sign of carrier conducts, the coefficient depends on how the relaxation time changes with energy, and not on its length. The second set of values has scattering in proportion to the density of states, which in doped crystals missed measurements by more, nearly always falling short, and sometimes had the wrong sign. Among undoped semimetals it had the measured sign in CoSi, NbP, NbAs, TaAs and ScAs, but on r²SCAN's bands not in Fe₂VAl.", "Doping only moves the Fermi level in the static crystal's bands, which is crude at 10²¹ per cm³. Phonon drag and polarons are left out, and whether the crystal can be so doped or so heated isn't calculated."], "caution": "Some of these results are doubtful; see the notes after them.", "values": {"net_doping_per_cm3": [1e+18, 1e+19, 1e+20, 1e+21], "seebeck_coefficient_microvolt_per_K": {"300 K": [8, 8, 8, 7], "600 K": [13, 13, 13, 11], "900 K": [16, 16, 16, 15]}, "seebeck_coefficient_with_scattering_by_density_of_states_microvolt_per_K": {"300 K": [8, 8, 8, 10], "600 K": [12, 12, 12, 15], "900 K": [13, 13, 13, 16]}, "seebeck_coefficient_by_axis_microvolt_per_K": {"a": {"300 K": [8, 8, 8, 8], "600 K": [14, 14, 14, 13], "900 K": [19, 19, 19, 18]}, "c": {"300 K": [3, 3, 3, -2], "600 K": [-3, -3, -3, -11], "900 K": [-13, -13, -14, -22]}}, "conductivity_over_relaxation_time_1e18_per_ohm_m_s": {"300 K": [320, 320, 320, 300], "600 K": [320, 320, 320, 310], "900 K": [330, 330, 320, 310]}, "conductivity_over_relaxation_time_by_axis_1e18_per_ohm_m_s": {"a": {"300 K": [450, 450, 450, 420], "600 K": [450, 450, 450, 420], "900 K": [450, 450, 450, 430]}, "c": {"300 K": [70, 70, 69, 69], "600 K": [71, 71, 71, 72], "900 K": [73, 73, 73, 76]}}, "undoped_seebeck_coefficient_microvolt_per_K": {"300 K": 8, "600 K": 13, "900 K": 16}, "undoped_seebeck_coefficient_with_scattering_by_density_of_states_microvolt_per_K": {"300 K": 8, "600 K": 12, "900 K": 13}, "undoped_seebeck_coefficient_by_axis_microvolt_per_K": {"a": {"300 K": 8, "600 K": 14, "900 K": 19}, "c": {"300 K": 3, "600 K": -3, "900 K": -13}}, "undoped_conductivity_over_relaxation_time_1e18_per_ohm_m_s": {"300 K": 320, "600 K": 320, "900 K": 330}, "undoped_conductivity_over_relaxation_time_by_axis_1e18_per_ohm_m_s": {"a": {"300 K": 450, "600 K": 450, "900 K": 450}, "c": {"300 K": 70, "600 K": 71, "900 K": 73}}, "undoped_carriers_of_each_sign_per_cm3": {"300 K": 9.9e+21, "600 K": 1e+22, "900 K": 1e+22}, "fermi_level_above_the_conduction_band_bottom_eV": {"300 K": [1.38, 1.38, 1.39, 1.44], "600 K": [1.38, 1.38, 1.39, 1.44], "900 K": [1.38, 1.38, 1.39, 1.44]}, "conductivity_mass_in_electron_masses": {"300 K": [2.0, 2.0, 2.0, 2.2], "600 K": [2.0, 2.0, 2.0, 2.1], "900 K": [2.0, 2.0, 2.0, 2.1]}, "seebeck_mass_in_electron_masses": {"300 K": [null, null, null, null], "600 K": [null, null, null, null], "900 K": [null, null, null, null]}, "overlap_of_these_bands_eV": 2.41}, "structure": {"cell": {"a": 3.132, "c": 14.138}, "sites": [["Ti", "4f", "1/3", "2/3", 0.5785], ["In", "2c", "1/3", "2/3", 0.25], ["C", "2a", 0, 0, 0]], "relaxed_in": "r²SCAN", "starting_structure": "a calculated one from the Materials Project"}, "ground_state": {"method": "r²SCAN", "program": "dft", "energy_above_hull_meV_per_atom": 0, "magnetic_order": "none"}, "notes_on_the_results": {"notes": ["The bands are r²SCAN's, corrected by a fit to HSE06's own levels at 56 k-points. Near the edges the fit misses a point that is left out of it by about 14 meV, on average.", "The bands have an overlap of 2.41 eV, against an overlap of 1.87 eV in r²SCAN with spin–orbit coupling. A narrow gap or an overlap can change much with the method, and these results with it.", "The sums count the calculated bands' states within 1.2 eV of the band edges, with BoltzTraP2's limit on the Fermi function's argument (fd._FD_XMAX) set to 60. For the second set, our script finds the mean squared velocity at each energy in bins of 0.005 meV, on up to eight randomly shifted k-meshes.", "BoltzTraP2 interpolated the bands from 2,239 k-points that symmetry leaves distinct, and misses further points in and around the overlap by about 5 meV. The crystal's lattice planes lie up to 14.1 Å apart, so each k-point near a band edge was put on a line of 12 across the zone, at right angles to those planes. As a check, the sums were repeated with lines of half as many, and with a Fourier series that is smoother from one line to the next, and on a coarser mesh of the interpolated bands, each time with other random shifts. That changes the given tables of Seebeck coefficients and conductivities by 3% or less, with a coefficient's size taken as at least 86 μV/K and at most 500.", "If the real crystal has a gap, even HSE06 may leave it too narrow or closed, since the structure was relaxed without one, which can move the bonds that set it.", "The undoped crystal's own electrons and holes change the coefficient by 10 μV/K or more up to 10²¹ per cm³ at 300 K, up to 10²¹ at 600 K and up to 10²¹ at 900 K, and the second set's often at heavier doping and lower temperature too. Those values, of which some even have their sign reversed, hang on the overlap, and on giving electrons and holes the same relaxation time.", "The undoped values hang on the overlap, and the coefficient above all on the assumption that electrons and holes have the same relaxation time.", "No doping that was calculated gives the coefficient the carriers' own sign, so they have no power factor."]}, "run_times": {"this_property": ["r²SCAN+SOC single point with band energies, 20 runs (8 atoms, 507 k-points): from 9 s (bands at 20 k-points) to 35 s (bands at 149 k-points) on 16 vCPUs, summing to 6.7 min.", "Gaussian-process model of a hybrid's correction to the bands, 4 runs: 2 s each on 4 vCPUs (Intel Xeon), summing to 8 s.", "HSE06+SOC single point with band energies, 3 runs (8 atoms, 72 k-points, light settings): from 5.7 min (bands at 12 k-points) to 8.3 min (bands at 18 k-points) on 16 vCPUs (AMD EPYC), summing to 21 min.", "BoltzTraP2, band interpolation and Boltzmann transport, 3 runs (8 atoms, 13 bands): from 1.9 min to 4.6 min (both of those: 2,239 irreducible k-points) on 4 vCPUs (Intel Xeon), summing to 9.6 min.", "BoltzTraP2, band interpolation and Boltzmann transport (8 atoms, 13 bands, 2,239 irreducible k-points): 3.7 min on 16 vCPUs (AMD EPYC).", "Together these used 9.0 vCPU-hours."]}}